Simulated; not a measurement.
{"formula": "Mn6C2N", "space_group": "P-31m", "property": "magnetic ground state among collinear orders", "method": {"name": "r²SCAN", "program": "dft", "known_error": "On metals of V to Ni other than oxides and halides in our tests, it told rightly whether a magnet has a net moment or is an antiferromagnet in 82 of 96, made strong magnets' net moments 14% too large on average, and gave moments to 13 of 22 that have no magnetic order. Its competing phases and elements may have used any of our builds. Put on one zero, their energies agreed within 0.13 meV per atom in nine of ten, but about one magnetic run in fifty ended in another state."}, "notes": ["The moments are spins alone, and a site's is that within a sphere whose radius is about 0.4 of its atom's shortest bond.", "Moments that are too large can reverse the polarisation's sign, as they do in iron.", "In our tests r²SCAN made most magnetic metals' net moments too large, a few by over half. A weak moment can be several times too large, and even a large one may not be real."], "caution": "Some of these results are doubtful; see the notes after them.", "values": {"magnetic_order": "ferromagnetic", "kind_of_order_is_decided_in_this_method": true, "net_moment_μB_per_formula_unit": 15.51, "magnetisation_T": 1.96, "site_moments_μB": {"Mn": 2.49, "C": -0.29, "N": -0.17}, "spin_polarisation_at_fermi_level_percent": -38, "list_of_orders": [{"order": "parallel spins", "energy_meV_per_magnetic_atom": 0}, {"order": "spins opposed in none of the other Mn–Mn pairs at 2.73 Å, 2/9 of the bridged Mn–Mn pairs at 2.75 Å and 4/9 at 3.95 Å", "energy_meV_per_magnetic_atom": 38}, {"order": "spins opposed in all of the other Mn–Mn pairs at 2.73 Å, 2/3 of the bridged Mn–Mn pairs at 2.75 Å and 1/3 at 3.95 Å", "energy_meV_per_magnetic_atom": 43}, {"order": "spins opposed in all of the other Mn–Mn pairs at 2.73 Å, all of the bridged Mn–Mn pairs at 2.75 Å and all at 3.95 Å", "energy_meV_per_magnetic_atom": 184}]}, "structure": {"cell": {"a": 4.904, "c": 4.417}, "sites": [["Mn", "6k", 0.3348, 0, 0.2508], ["C", "2c", "1/3", "2/3", 0], ["N", "1b", 0, 0, 0.5]], "relaxed_in": "r²SCAN", "starting_structure": "a calculated one, made by putting other elements into a structure from the Materials Project or the Crystallography Open Database and relaxing it with the learned potential PET-OMat"}, "ground_state": {"method": "r²SCAN", "program": "dft", "energy_above_hull_meV_per_atom": 69}, "notes_on_the_results": {"notes": ["By their coarse meshes of k-points, the list's energies can be several meV off.", "The polarisation is averaged over about 0.1 eV, and is negative since it favours the minority spin.", "The pairs that N bridges at over 140° are Mn–N–Mn at 3.95 Å (180°).", "This is the lowest state found from 17 collinear starts. The list's distances and energies, per Mn, are from rougher runs with fewer k-points, on the structure relaxed from parallel spins. With the two compared states relaxed and with the full k-points, the best other state of short period (spins opposed in all of the other Mn–Mn pairs at 2.73 Å, 2/3 of bridged Mn–Mn at 2.75 Å and 1/3 at 3.95 Å) lies 30 meV per Mn higher. An order that turns over less often, as with two layers up and two down, or unevenly, as with one spin in four, lies closer to parallel spins, at +25 meV per Mn with the full k-points, but isn't counted as the best other state. At least one more order whose period is longer than the shortest in its direction lies closer too, and isn't counted either. The list leaves out further states, from +44 up.", "The best other state, which lay at +43 meV per Mn in the rougher runs, has relaxed into a structure that differs from the ground state's by a strain of up to 1.9% and shifts of up to 0.03 Å. A start with parallel spins that is relaxed from there reaches no clearly lower form."]}}